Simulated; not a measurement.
{"formula": "MgSe2O7", "space_group": "P-1", "property": "electronic permittivity and Born charges", "method": {"name": "HSE06 perturbation theory, with the ions held, on the structure from r²SCAN", "program": "dft", "known_error": "In our tests of HSE06 on 19 crystals without moments, the electronic permittivity was typically 2% from the measured one, and at worst 35% too low."}, "notes": ["The indices and the reflectance, at normal incidence, hold well below the gap and above the vibrations, and the polarisability is by Clausius and Mossotti's relation. A single permittivity is a mean over directions, and the single index and the reflectance follow from the mean electronic permittivity. The principal indices are listed lowest first, and the birefringence is their spread.", "Tensors have x along a and y in the plane of a and b, and a Born tensor is that of the atom at its site's listed position, with a row for each direction of the field. An element's sites are numbered in the structure's order.", "The structure's stability wasn't tested in HSE06.", "The remaining notes are on the crystal's structure and ground state.", "The gap in r²SCAN is typically 20 to 30% too narrow, by our tests."], "values": {"electronic_permittivity": 2.47, "refractive_index": 1.57, "principal_refractive_indices": [1.549, 1.563, 1.602], "birefringence": 0.052, "reflectance_below_the_gap": 0.049, "electronic_polarisability_Å3_per_formula_unit": 11.8, "electronic_permittivity_tensor": [[2.46, 0.05, 0], [0.05, 2.53, 0.04], [0, 0.04, 2.42]], "born_charges_e": [{"site": "Mg1", "mean": 2.62, "tensor": [[2.64, 0.22, -0.43], [-0.41, 2.96, -0.04], [0.52, 0.19, 2.25]]}, {"site": "Mg2", "mean": 2.31, "tensor": [[2.73, -0.22, 0.36], [-0.15, 1.56, -0.03], [-0.58, 0.09, 2.64]]}, {"site": "Se1", "mean": 3.32, "tensor": [[3.2, 0.1, 0.27], [0.5, 3.48, 0.32], [0.17, -0.37, 3.29]]}, {"site": "Se2", "mean": 3.31, "tensor": [[3.18, 0.36, -0.23], [0.23, 3.83, 0.1], [-0.13, 0.63, 2.92]]}, {"site": "O1", "mean": -1.35, "tensor": [[-0.91, 0.03, -0.06], [0.09, -1.83, 0.64], [-0.1, 0.58, -1.3]]}, {"site": "O2", "mean": -1.2, "tensor": [[-1.37, -0.17, 0.32], [-0.09, -0.87, 0.01], [0.47, 0.19, -1.37]]}, {"site": "O3", "mean": -1.24, "tensor": [[-1.43, 0.29, 0.32], [0.53, -1.27, -0.25], [0.23, -0.3, -1.01]]}, {"site": "O4", "mean": -1.52, "tensor": [[-1.05, -0.73, -0.14], [-0.73, -2.5, -0.37], [-0.14, -0.41, -1.02]]}, {"site": "O5", "mean": -1.24, "tensor": [[-1.69, 0.36, -0.41], [0.14, -0.84, 0.1], [-0.34, 0.23, -1.19]]}, {"site": "O6", "mean": -1.33, "tensor": [[-1.54, -0.39, -0.38], [-0.47, -1.27, -0.33], [-0.46, -0.31, -1.19]]}, {"site": "O7", "mean": -1.21, "tensor": [[-1.06, 0.15, 0.36], [0.07, -1.0, -0.17], [0.32, -0.38, -1.57]]}]}, "structure": {"cell": {"a": 5.083, "b": 7.371, "c": 8.407, "alpha": 92.03, "beta": 93.56, "gamma": 106.75}, "sites": [["Mg", "1a", 0, 0, 0], ["Mg", "1h", 0.5, 0.5, 0.5], ["Se", "2i", 0.0346, 0.6481, 0.2687], ["Se", "2i", 0.3753, 0.7555, 0.8112], ["O", "2i", 0.1179, 0.8316, 0.1636], ["O", "2i", 0.1318, 0.3302, 0.5775], ["O", "2i", 0.1567, 0.876, 0.8171], ["O", "2i", 0.2, 0.5211, 0.8691], ["O", "2i", 0.2925, 0.5649, 0.3031], ["O", "2i", 0.3801, 0.193, 0.0484], ["O", "2i", 0.4604, 0.7313, 0.6313]], "relaxed_in": "r²SCAN", "starting_structure": "a guess, made by putting other elements into another crystal's structure, and relaxing or resizing it with learned potentials"}, "ground_state": {"method": "r²SCAN", "program": "dft", "energy_above_hull_meV_per_atom": 17, "magnetic_order": "none"}, "run_times": {"this_property": ["HSE06 single point (20 atoms, 12 k-points): 9 s on 16 vCPUs (AMD EPYC).", "HSE06 DFPT permittivity and Born charges with their ground state (20 atoms, 12 k-points, further k-points of its own for the field's response): 74 s on 16 vCPUs (AMD EPYC).", "Together these used 22 vCPU-minutes."]}}